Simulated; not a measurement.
{"formula": "CoMn2SiO4", "space_group": "Cm", "property": "refractive index and optical absorption", "method": {"name": "r²SCAN+U by independent particles, moved to HSE06's gap, without excitons, local fields, phonons or spin–orbit coupling", "program": "dft", "known_error": "We have no test on magnets, and in our tests on 54 other crystals with direct gaps over 1.2 eV, it missed the refractive index measured below the gap by 3% on average."}, "notes": ["In a magnet one shift for all transitions is crude, and those within an ion's own shell, which colour many such crystals, are missing.", "The onsets share the error of HSE06's gap. In our tests on 44 magnetic insulators of 3d metals, HSE06 missed the measured gap, mostly an edge of absorption, by 0.7 eV on average, and was usually too wide.", "The remaining notes are on the crystal's structure and ground state.", "In our tests on oxides, the gap in r²SCAN with a U missed measured ones by 0.5 eV on average, and was about as often too wide as too narrow.", "r²SCAN+U can choose the wrong magnetic order, or give one to a crystal that really has none."], "caution": "The crystal's structure or ground state is in some doubt; see the notes after the results.", "values": {"refractive_index_at_long_wavelengths": 2.26, "electronic_permittivity": 5.09, "refractive_index_at_589_nm": 2.47, "refractive_index_at_589_nm_by_polarisation": {"at 4° from a": 2.03, "along b": 2.56, "nearly perpendicular to the ab plane": 2.9}, "birefringence_at_long_wavelengths": 0.17, "birefringence_at_589_nm": 0.871, "abbe_number": null, "onset_of_direct_absorption_at_1_per_μm_eV": 1.69, "onset_above_band_gap_eV": 0.29, "onset_of_direct_absorption_at_10_per_μm_eV": 1.89, "direct_absorption_at_589_nm_per_μm": 23, "efficiency_of_an_ideal_solar_cell_0.5_μm_thick_by_direct_absorption_percent": 22.9}, "structure": {"cell": {"a": 7.141, "b": 6.861, "c": 5.102, "beta": 128.57}, "sites": [["Co", "2a", 0, 0, 0], ["Mn", "4b", 0.0754, 0.2159, 0.6561], ["Si", "2a", 0.5806, 0, 0.1504], ["O", "2a", 0.5943, 0, 0.4814], ["O", "2a", 0.8579, 0, 0.2771], ["O", "4b", 0.4464, 0.1927, 0.9133]], "relaxed_in": "r²SCAN+U (U = 2.3 eV on Co and 1.7 eV on Mn)", "starting_structure": "a calculated one from the Alexandria database"}, "ground_state": {"method": "r²SCAN+U", "program": "dft", "energy_above_hull_meV_per_atom": 372, "magnetic_order": "antiferromagnetic"}, "notes_on_the_results": {"notes": ["Every transition is moved up by 0.56 eV, which makes the least direct gap 1.69 eV, as in HSE06. The band gap in HSE06 is 1.40 eV, and without phonons nothing is absorbed between the two.", "The transition across r²SCAN+U's least direct gap is allowed: its Kane energy 2|p|²/m is 1.06 eV, as a mean over polarisations. That is summed over the 2 transitions within about 0.03 eV of the lowest.", "Some polarisation reaches 1 per μm at 1.69 eV, and at 1.91 eV all of them do, a spread of 0.22 eV. The first polarisation lies at 3° from a and the last perpendicular to the ab plane, 89° apart.", "Up to 9 eV, the mean ε₂, smoothed, has peaks of 5.3 at 2.1 eV and 3.1 at 4.8 eV.", "Light of 589 nm lies above the direct gap, so the index there is the real part of a complex one, which we haven't tested and which can change fast with the wavelength. The mean index doesn't rise from 656 nm to 486, where it is 2.85 and 1.60, so it has no Abbe number.", "Sunlight (AM1.5G) offers 33.0 mA/cm² above the band gap of 1.40 eV, of which a film 500 nm thick on a mirror, with no reflection at its front, absorbs 22.8 by direct transitions. With only the radiative loss of a perfect absorber with that gap, a film's efficiency would be 22.9%.", "The remaining notes are on the crystal's structure and ground state.", "The crystal's relaxation began in space group Fmm2 with 8 atoms in the primitive cell, and didn't keep that symmetry.", "The lowest calculated mixture of competing phases rests on the fitted energy of Co, with which that metal's compounds are usually off by 0.1 eV for each of its atoms, and seldom by over 0.3. Alloys and other metal-rich compounds of Co are left out in r²SCAN+U, and one of them might lower the mixture.", "The pattern of the opposed spins is in doubt, since the order that was lowest in rougher runs seems to lack a change of structure by which the ground state gained.", "Against the structure on which the magnetic orders were first compared, the lowest one's relaxation strains the crystal by up to 5.1% and shifts atoms by up to 0.46 Å."]}, "run_times": {"this_property": ["HSE06 single point with band energies (16 atoms, 45 k-points, bands at 5 k-points, spin-polarised): 75 s on 16 vCPUs (AMD EPYC).", "r²SCAN+U single point with independent-particle optics, 2 runs (16 atoms, 192 k-points, spin-polarised): 36 s (1 k-point for the optics, 51 empty bands) and 29 min (75 empty bands) on 16 vCPUs (AMD EPYC).", "Together these used 8.3 vCPU-hours."]}}